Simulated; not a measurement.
{"formula": "Li4Si2H", "space_group": "Cmmm", "property": "orbital make-up of the electronic states", "method": {"name": "r²SCAN, with Löwdin's projections of the states", "program": "our DFT code", "known_error": "In our tests on 61 crystals, our DFT code and VASP agreed within 0.05 eV on a centre and 1 point on a share nine times in ten, but another choice of orbitals often changes a share by 10 to 60% of itself, and typically moves a centre by 0.1 eV, or by 0.3 for an early metal's d and 0.7 for a metal's p."}, "notes": ["Our DFT code projects the states on free atoms' orbitals, made orthogonal by Löwdin's method, and our own script averages over energy, so counts and shares are approximate.", "A shell's centre is the mean energy of the middle 80% of its filled states, over all its element's atoms, and its marks are the means around their 10% and 90% points. Its count includes its share of the bonds, so a formally empty shell has one too.", "Energies are from the Fermi level, and states are counted down to −12 eV, or −17 for Si 3p. A shell may have gaps between its marks, so its centre is a mean and needn't be a level. Weight in a distant band can pull a mark far out, and the centre too.", "Densities of states are of both spins, and are converged to about 5%, except beside narrow peaks and in dips. Those at the Fermi level are averaged over about 0.1 eV, so beside a steep edge they take in its tail.", "The rest of the states lies in shells that aren't named, such as most elements' outer s, or in no orbital, as between the atoms. Most metals' empty p shells aren't projected on, so their neighbours' counts and shares take in part of that weight."], "values": {"filled_shells": {"Si 3p": {"electrons_per_atom": 3.4, "centre_eV": -2.94, "lower_mark_eV": -6.8, "upper_mark_eV": -0.9}, "H 1s": {"electrons_per_atom": 1.6, "centre_eV": -5.05, "lower_mark_eV": -6.0, "upper_mark_eV": -2.8}}, "states_at_the_fermi_level_per_eV_per_atom": 0.081, "mean_states_per_eV_per_atom_in_ranges_from_the_fermi_level": {"−1.5 to 0 eV": 0.17, "−0.3 to 0 eV": 0.095, "0 to 0.3 eV": 0.084, "0 to 1.5 eV": 0.15}, "shares_at_the_fermi_level_percent": {"Si 3p": 77, "H 1s": 4, "the rest": 19}, "states_at_the_fermi_level_per_eV_per_atom_of_its_element": {"Si 3p": 0.22, "H 1s": 0.024}}, "structure": {"cell": {"a": 3.746, "b": 11.752, "c": 4.124}, "sites": [["Li", "2a", 0, 0, 0], ["Li", "2c", 0.5, 0, 0.5], ["Li", "4i", 0, 0.3317, 0], ["Si", "4j", 0, 0.1865, 0.5], ["H", "2b", 0.5, 0, 0]], "relaxed_in": "r²SCAN", "starting_structure": "a calculated one from the Open Quantum Materials Database"}, "ground_state": {"method": "r²SCAN", "program": "our DFT code", "energy_above_hull_meV_per_atom": 0, "magnetic_order": "none"}, "notes_on_the_results": {"notes": ["Within 1.5 eV of the Fermi level the density of states, per eV and atom and averaged over about 0.1 eV, is highest (0.28) at −1.15 eV. Within 1.5 eV of the Fermi level it is lowest (0.081) at the Fermi level."]}, "run_times": {"this_property": ["Our DFT code, r²SCAN single point with density of states (7 atoms, 900 k-points, 5,184-point k-mesh for the density of states): 10 s on 16 vCPUs (AMD EPYC)."]}}